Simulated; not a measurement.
{"formula": "OsGe2", "space_group": "C2/m", "property": "relaxed structure and ground state", "method": {"name": "r²SCAN", "program": "VASP 6.6.1", "in_general": "The crystal is relaxed with density functional theory in VASP, a plane-wave PAW code, using r²SCAN, a meta-GGA functional, with spin. DFT starts from a learned potential's guess (PET-MAD or PET-OMat) where that lies near the starting structure, and from the starting structure too where the guess goes far. A few collinear magnetic orders are tried wherever a moment survives, and the relaxation keeps the starting symmetry unless such an order lowers it. All this is at 0 K, for perfectly ordered crystals, without zero-point energy, spin–orbit coupling, a Hubbard U or long-range dispersion forces. VASP gives the energies, forces and stresses, and our own optimiser moves the atoms and the cell, with the stress corrected for the finite cutoff."}, "values": {"volume_Å3_per_atom": 15.72, "density_g_per_cm3": 11.82, "formation_energy_eV_per_atom": -0.059, "cohesive_energy_eV_per_atom": 5.32, "band_gap_eV": 0.0, "magnetic_order": "none"}, "structure": {"cell": {"a": 8.999, "b": 3.114, "c": 7.711, "beta": 119.21}, "sites": [["Os", "4i", 0.1545, 0, 0.2011], ["Ge", "4i", 0.1441, 0, 0.5321], ["Ge", "4i", 0.3987, 0, 0.1085]], "relaxed_in": "r²SCAN", "starting_structure": "a calculated one from the Materials Project", "before_relaxation": {"space_group": "C2/m", "cell": {"a": 9.001, "b": 3.114, "c": 7.716, "beta": 119.21}, "sites": [["Os", "4i", 0.1547, 0, 0.2014], ["Ge", "4i", 0.1439, 0, 0.532], ["Ge", "4i", 0.3987, 0, 0.1086]]}}, "notes_on_the_results": {"notes": ["Relaxed OsGe₂: space group C2/m, 6 atoms in the primitive cell, 15.72 Å³ per atom, 11.82 g/cm³", "Neighbours: Os has 8 Ge at 2.51 to 2.69 Å and 3 Os (1 at 2.99 and 2 at 3.11 Å). Ge1 has 3 Ge (1 at 2.39 and 2 at 2.69 Å) and 3 Os (2 at 2.51 and 1 at 2.60 Å). Ge2 has 5 Os (2 at 2.57, 1 at 2.62 and 2 at 2.69 Å) and 3 Ge (2 at 2.83 and 1 at 3.02 Å).", "Formation energy: −0.059 eV per atom, from hcp Os (space group P6_3/mmc) and Ge (space group Fd-3m).", "Cohesive energy: 5.32 eV per atom, from free atoms. The elements' own are Os 8.04, Ge 3.87. These all leave out spin–orbit coupling, which usually lowers a free atom's energy more than a bound one's, and so would probably lower the crystal's cohesive energy.", "Magnetism: no moments. No lower state came from starting with parallel spins.", "Band gap (r²SCAN): none, as the valence and conduction bands overlap, by at least 0.09 eV. The density of states at the Fermi level, averaged over about 0.1 eV, is 0.09 per eV per atom."]}, "run_times": {"this_calculation": ["VASP, r²SCAN single point, 3 runs (6 atoms, light settings): from 1.7 min (48 k-points, spin-polarised) to 4.8 min (240 k-points, spin-polarised) on 4 vCPUs (AMD EPYC), summing to 8.7 min.", "VASP, r²SCAN single point (6 atoms, 525 k-points): 1.9 min on 16 vCPUs (Intel Xeon).", "The learned potential PET-OMat, finite-difference Hessian to precondition DFT's relaxation, 2 runs (6 atoms): 9 s each on 4 vCPUs (AMD EPYC).", "VASP, r²SCAN relaxation, 2 runs (6 atoms): 89 s (108 k-points, 3 steps) and 2.0 min (240 k-points, 2 steps) on 16 vCPUs (AMD EPYC).", "VASP, r²SCAN single point with band energies (6 atoms, 525 k-points, bands at 1,504 k-points): 11 min on 16 vCPUs (AMD EPYC).", "Together these used 4.9 vCPU-hours."]}}